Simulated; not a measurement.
{"title": "Dissociative adsorption, on bare Ge(100), with buckled dimers (p(2×2)): SiH₂Cl₂ dissociates at its bond to Cl", "sort": "dissociative adsorption", "process": "Steps of this sort occur in chemical vapour and atomic layer deposition. These molecules and this surface are one of many combinations that were calculated for comparison, and need not be a working process.", "equation": "SiH₂Cl₂ → SiH₂Cl* + Cl*", "notation": "A star marks what is bound to the surface.", "surface": "bare Ge(100), with buckled dimers (p(2×2))", "molecules": ["SiH₂Cl₂, dichlorosilane (DCS)"], "series": [{"series": "on several surfaces: SiH₂Cl₂ dissociates at its bond to Cl", "what_changes": "the surface", "here": "bare Ge(100), with buckled dimers (p(2×2))"}, {"series": "on bare Ge(100), with buckled dimers (p(2×2)): SiH₂L₂ dissociates at its bond to L", "what_changes": "the ligand L", "here": "Cl"}, {"series": "on bare Ge(100), with buckled dimers (p(2×2)): a precursor of Si dissociates at its bond to Cl", "what_changes": "the rest of the precursor", "here": "SiH₂Cl₂"}], "method": {"slab": "The slab was cut from the bulk crystal, with 7 atomic layers and an H-capped back. The lowest 2 layers and their H are held. The cell has r²SCAN+rVV10's own lattice constants. The p(2×2) buckling stands in for the real face's closely related c(4×2). For this record DFT relaxed all but the 32 held atoms of the slab's 72 (Ge₅₆H₁₆), in a periodic cell of 11.31 by 11.31 Å at 90° (1.28 nm²) that is 27.5 Å high.", "dft": "Plane-wave PAW DFT in our DFT code, with a cutoff of 510 eV (around which the plane waves fade out), a 2×2 mesh of k-points shifted from Γ by 0.5 and 0.5 of a step, Gaussian smearing of 0.01 eV and a dipole correction. Each gas is one molecule in a box, at the same cutoff. Structures were converged on r²SCAN+rVV10's own forces, to 0.03 eV/Å unless a doubt says otherwise, by our optimiser, in which a learned potential only chooses the next point. Each energy is then a single point with a search for lower electronic states, magnetic ones included. The values in HSE06-D3(BJ), rev-vdW-DF2 and RPBE are such single points on r²SCAN+rVV10's structures, and not those methods' own minima or saddles. RPBE has no dispersion term, so can put a state that dispersion binds, as it does a large adsorbed molecule, far too high.", "search": "Paths were searched with the potential PET-MAD (PET-MAD-S 1.6, learned from r²SCAN without spin), with D3(BJ) added. From 8 choices of reacting atoms it relaxed 215 poses with the bonds half made, tried to climb from 34 of them to saddles, and drove the bonds from 20 other starts, and found 13 paths, repeats included. The choices were of these sorts: with the molecule's Si brought to a Ge atom bonded to three Ge, and its Cl to a Ge atom bonded to three Ge, across the bond between those; with the molecule's Si brought to a Ge atom bonded to three Ge, and its Cl to a Ge atom bonded to three Ge. A second learned potential made 177 further searches for saddles and relaxed 200 poses of the adsorbed gas. The path that is given began as the second potential's proposal. 7 of the lowest paths were then tried in DFT. The record gives one that runs downhill from the gas if there is one, and otherwise the lowest, preferring those without side reactions. Each saddle has a negative curvature in DFT, and was followed down on both sides. A lower path, or another reaction altogether, may exist. Any barrier between the gas and the path's start wasn't searched for in DFT.", "zero_point_terms": "They are harmonic, from the vibrations of 12 atoms at and around the reacting bonds, with all the others held. Each is for r²SCAN+rVV10's own states, and needn't suit a method whose value is between others.", "warnings": "The optimiser's points go through the program's interface for dynamics, which can warn of a trajectory's energy whenever the search jumps to an unrelated structure. A real change of electronic state at a given structure shows against its single point, and is then listed as a doubt."}, "known_errors": ["This sort of step missed our check against measurements. Against 2 measured activation energies of water's and methanol's sticking on Si(001), with zero-point terms added, r²SCAN+rVV10 was off by 0.45 eV on average (123% of their mean size), and too low in each. On the same structures the error was 0.27 eV (74%) in HSE06-D3(BJ), 0.33 eV (92%) in rev-vdW-DF2, 0.15 eV (40%) in RPBE. An apparent activation energy of sticking is only a rough measure of the saddle's energy from the gas. No precursor was checked.", "In 97 random steps of this kind, searched with one potential, a second search with twice the tries found a path more than 0.1 eV lower, or one with no barrier, in 16, where barriers averaged 0.9 eV. Three slower ones hadn't ended, and neither search can find a mechanism that wasn't among its routes.", "On our structures, mostly of non-metals, VASP's single points repeated 133 of r²SCAN+rVV10's barriers to 0.008 eV on average (1% of their mean size), and 159 reaction energies to 0.012 eV (1%). A finer k-mesh moved such values by under 0.01 eV on average (under 1%), and by 0.17 eV at most.", "Energies are electronic ones, extrapolated to no smearing, with no zero-point, thermal or entropy terms and no spin–orbit coupling. They hold for this slab and coverage, and the slab's size wasn't varied for this case."], "doubts": ["Some of these results are doubtful; see the notes after them."], "reacting_bonds": {"site_and_mechanism": "with the molecule's Si brought to a Ge atom bonded to three Ge, and its Cl to a Ge atom bonded to three Ge", "bonds_to_form": ["Si73–Ge52", "Cl76–Ge53"], "bonds_to_break": ["Si73–Cl76"]}, "outcome": "One saddle was found on the path.", "values": [{"quantity": "barrier", "definition": "The energy of the saddle less that of the path's start.", "eV": {"r²SCAN+rVV10": 0.24, "HSE06-D3(BJ)": 0.24, "rev-vdW-DF2": 0.3, "RPBE": 0.39}, "agreement": "The slab's 3 methods with dispersion span 0.06 eV, or 25% of r²SCAN+rVV10's value.", "zero_point_term_to_add_eV": {"r²SCAN+rVV10": 0.0}}, {"quantity": "saddle's energy from the gas", "definition": "The energy of the saddle less that of the reactants apart. It's negative where the saddle lies below the gas's level.", "eV": {"r²SCAN+rVV10": -0.21, "HSE06-D3(BJ)": -0.35, "rev-vdW-DF2": -0.09, "RPBE": 0.57}, "agreement": "The slab's 3 methods with dispersion agree on the sign, and span 0.26 eV, or 124% of r²SCAN+rVV10's value. RPBE, without dispersion, has the opposite sign to r²SCAN+rVV10.", "zero_point_term_to_add_eV": {"r²SCAN+rVV10": 0.01}}, {"quantity": "reverse barrier", "definition": "The energy of the saddle less that of the path's end.", "eV": {"r²SCAN+rVV10": 1.18, "HSE06-D3(BJ)": 1.18, "rev-vdW-DF2": 1.05, "RPBE": 1.13}, "agreement": "The slab's 3 methods with dispersion span 0.13 eV, or 11% of r²SCAN+rVV10's value.", "zero_point_term_to_add_eV": {"r²SCAN+rVV10": 0.0}}, {"quantity": "largest rise", "definition": "Each method's own largest rise from one state to a later one, between the reactants and the products, among the states that it calculated. In r²SCAN+rVV10 it's from the path's start to the saddle.", "eV": {"r²SCAN+rVV10": 0.24, "HSE06-D3(BJ)": 0.24, "rev-vdW-DF2": 0.3, "RPBE": 0.57}, "agreement": "The slab's 3 methods with dispersion span 0.06 eV, or 25% of r²SCAN+rVV10's value.", "zero_point_term_to_add_eV": {"r²SCAN+rVV10": 0.0}}, {"quantity": "adsorption energy"}, {"quantity": "reaction energy", "definition": "The energy of the path's end less that of the reactants apart. It's negative where the step releases energy. The product is the minimum in which this path ends, and may not be the lowest.", "eV": {"r²SCAN+rVV10": -1.39, "HSE06-D3(BJ)": -1.53, "rev-vdW-DF2": -1.14, "RPBE": -0.56}, "agreement": "The slab's 3 methods with dispersion agree on the sign, and span 0.39 eV, or 28% of r²SCAN+rVV10's value. RPBE, without dispersion, has the same sign as r²SCAN+rVV10.", "zero_point_term_to_add_eV": {"r²SCAN+rVV10": 0.01}}, {"quantity": "reaction energy to the lowest product found", "definition": "The same equation's energy, to the lowest product of a separate search over sites and conformers, which a learned potential proposed and DFT relaxed. No path to that product was calculated. This case's series take this value. Its route or site, before it relaxed: with the molecule's Si brought to a Ge atom bonded to three Ge, and its Cl to a Ge atom bonded to three Ge, across the bond between those. In it Ge50 is bonded to Si73, Ge47, Ge42 and Ge53; Ge53 is bonded to Cl76, Ge45, Ge46 and Ge50; Si73 is bonded to H74, H75, Cl77 and Ge50; Cl76 is bonded to Ge53.", "eV": {"r²SCAN+rVV10": -1.56, "HSE06-D3(BJ)": -1.72, "rev-vdW-DF2": -1.27, "RPBE": -0.66}, "agreement": "The slab's 3 methods with dispersion agree on the sign, and span 0.45 eV, or 29% of r²SCAN+rVV10's value. RPBE, without dispersion, has the same sign as r²SCAN+rVV10."}], "rate_constants": {"about": "log₁₀ of rates in s⁻¹ over one saddle at one site, by harmonic transition-state theory. Each takes its method's energies, and r²SCAN+rVV10's quantum vibrations of the atoms that the zero-point terms cover, with those under 50 cm⁻¹ raised to that. The spread is that of the methods with dispersion. It isn't the whole error, since tunnelling, other paths, anharmonic motion and the other atoms' entropy are left out. None is given where a barrier is too low for the theory, or from a molecule that the method binds by under 3kT. They haven't been checked against measurements, and aren't rates of growth or etching.", "tables": [{"of": "From the gas over the saddle. It's for a free site and an ideal gas at 1 Torr, and holds while adsorbed molecules mostly desorb again. None is given where they would mostly fill the site.", "rates": [{"celsius": 100, "log10_per_second": {"r²SCAN+rVV10": 2.7, "HSE06-D3(BJ)": 4.7, "rev-vdW-DF2": 1.2, "RPBE": -7.8}, "spread_in_decades": 3.5}, {"celsius": 200, "log10_per_second": {"r²SCAN+rVV10": 2.3, "HSE06-D3(BJ)": 3.8, "rev-vdW-DF2": 1.1, "RPBE": -6.0}, "spread_in_decades": 2.7}, {"celsius": 300, "log10_per_second": {"r²SCAN+rVV10": 2.0, "HSE06-D3(BJ)": 3.3, "rev-vdW-DF2": 1.0, "RPBE": -4.8}, "spread_in_decades": 2.3}, {"celsius": 400, "log10_per_second": {"r²SCAN+rVV10": 1.9, "HSE06-D3(BJ)": 3.0, "rev-vdW-DF2": 1.0, "RPBE": -3.9}, "spread_in_decades": 2.0}]}, {"of": "From the path's start over the saddle. The molecule can desorb instead, so this doesn't rank gases by how readily they react.", "rates": [{"celsius": 100, "log10_per_second": {"r²SCAN+rVV10": 8.3, "HSE06-D3(BJ)": 8.3, "rev-vdW-DF2": 7.5, "RPBE": null}, "spread_in_decades": 0.8}, {"celsius": 200, "log10_per_second": {"r²SCAN+rVV10": 9.0, "HSE06-D3(BJ)": 8.9, "rev-vdW-DF2": 8.3, "RPBE": null}, "spread_in_decades": 0.7}, {"celsius": 300, "log10_per_second": {"r²SCAN+rVV10": 9.4, "HSE06-D3(BJ)": 9.4, "rev-vdW-DF2": 8.8, "RPBE": null}, "spread_in_decades": 0.6}, {"celsius": 400, "log10_per_second": {"r²SCAN+rVV10": 9.7, "HSE06-D3(BJ)": 9.7, "rev-vdW-DF2": 9.2, "RPBE": null}, "spread_in_decades": 0.5}]}, {"of": "Backwards from the path's end over the saddle.", "rates": [{"celsius": 100, "log10_per_second": {"r²SCAN+rVV10": -4.0, "HSE06-D3(BJ)": -4.0, "rev-vdW-DF2": -2.2, "RPBE": -3.3}, "spread_in_decades": 1.8}, {"celsius": 200, "log10_per_second": {"r²SCAN+rVV10": -0.6, "HSE06-D3(BJ)": -0.6, "rev-vdW-DF2": 0.8, "RPBE": -0.1}, "spread_in_decades": 1.4}, {"celsius": 300, "log10_per_second": {"r²SCAN+rVV10": 1.6, "HSE06-D3(BJ)": 1.6, "rev-vdW-DF2": 2.8, "RPBE": 2.0}, "spread_in_decades": 1.2}, {"celsius": 400, "log10_per_second": {"r²SCAN+rVV10": 3.1, "HSE06-D3(BJ)": 3.2, "rev-vdW-DF2": 4.1, "RPBE": 3.5}, "spread_in_decades": 1.0}]}]}, "states": {"about": "All of these are r²SCAN+rVV10's, unless a key names another method. An atom's number is its place in the cell, and a bonded neighbour is any atom within about 1.3 times the sum of the covalent radii, which at a saddle can be a mere contact. Energies count from the surface before the step, with any arriving gas far away. An imaginary wavenumber is from DFT's curvature along a direction that the optimiser's model gave, so its size is a lower limit. Stiff vibrations are the harmonic ones above 1300 cm⁻¹, of the atoms around the reacting bonds alone. Bader's charges are left out where their basins were doubtful, and on a slab with covalent bonds between like atoms, where their signs can mislead. Löwdin's are on another scale, and are too positive by the electrons that their orbitals miss, as their mean shows. A slab's gap and edges are those of the whole thin slab at its k-points, surface states and underside included, so they aren't the material's own. Those points omit Γ, so they can overstate even the slab's gap, and serve only to compare states. Where a molecule has no bound empty level, its LUMO is a state of its box. The dipole is the whole cell's, and is positive where its positive end is on top.", "in_order": [{"state": "the surface before the step", "is": "a minimum", "bonded_neighbours_Å": {"Ge52": "Ge44 2.53, Ge45 2.53, Ge49 2.53", "Ge53": "Ge46 2.44, Ge45 2.44, Ge50 2.53"}, "loewdin_charges_e": {"Ge52": -0.09, "Ge53": 0.2, "mean of all atoms": 0.03}, "gap_eV": {"r²SCAN+rVV10": 0.42, "HSE06-D3(BJ)": 0.76}, "band_edges_from_the_vacuum_eV": {"r²SCAN+rVV10": {"highest_filled": -5.0, "lowest_empty": -4.58}, "HSE06-D3(BJ)": {"highest_filled": -5.1, "lowest_empty": -4.34}}, "dipole_e_Å": -0.15}, {"state": "the arriving gas", "is": "a molecule of SiH₂Cl₂", "lengths_Å": {"Si73–Cl76": 2.04}, "stiff_vibrations_per_cm": [2266, 2280], "bonded_neighbours_Å": {"Si73": "H75 1.47, H74 1.47, Cl76 2.04, Cl77 2.04", "Cl76": "Si73 2.04"}, "loewdin_charges_e": {"Si73": 0.97, "Cl76": -0.24, "mean of all atoms": 0.07}, "homo_lumo_gap_eV": {"r²SCAN+rVV10": 7.38, "HSE06-D3(BJ)": 8.02}}, {"state": "the path's start", "is": "a minimum", "energy_eV": -0.45, "lengths_Å": {"Si73–Ge52": 3.88, "Cl76–Ge53": 2.93, "Si73–Cl76": 2.08}, "stiff_vibrations_per_cm": [2259, 2296], "bonded_neighbours_Å": {"Ge52": "Ge49 2.52, Ge45 2.52, Ge44 2.52", "Ge53": "Ge45 2.45, Ge46 2.45, Ge50 2.56", "Si73": "H75 1.47, H74 1.47, Cl77 2.03, Cl76 2.08", "Cl76": "Si73 2.08"}, "loewdin_charges_e": {"Ge52": -0.14, "Ge53": 0.2, "Si73": 0.93, "Cl76": -0.18, "mean of all atoms": 0.03}, "gap_eV": {"r²SCAN+rVV10": 0.47, "HSE06-D3(BJ)": 0.82}, "dipole_e_Å": -0.06}, {"state": "the saddle", "is": "a saddle", "energy_eV": -0.21, "lengths_Å": {"Si73–Ge52": 2.79, "Cl76–Ge53": 2.55, "Si73–Cl76": 2.23}, "angles_deg": {"Cl76–Si73–Ge52": 137, "Si73–Cl76–Ge53": 85}, "imaginary_wavenumber_per_cm": 95, "stiff_vibrations_per_cm": [2187, 2266], "bonded_neighbours_Å": {"Ge52": "Ge44 2.49, Ge49 2.53, Ge45 2.54, Si73 2.79", "Ge53": "Ge46 2.45, Ge45 2.49, Ge50 2.58, Cl76 2.55", "Si73": "H74 1.47, H75 1.47, Cl77 2.04, Cl76 2.23, Ge52 2.79", "Cl76": "Si73 2.23, Ge53 2.55"}, "loewdin_charges_e": {"Ge52": -0.12, "Ge53": 0.21, "Si73": 0.83, "Cl76": -0.18, "mean of all atoms": 0.03}, "gap_eV": {"r²SCAN+rVV10": 0.55, "HSE06-D3(BJ)": 0.89}, "dipole_e_Å": -0.23}, {"state": "the path's end", "is": "a minimum", "energy_eV": -1.39, "lengths_Å": {"Si73–Ge52": 2.37, "Cl76–Ge53": 2.22, "Si73–Cl76": 4.12}, "stiff_vibrations_per_cm": [2223, 2248], "bonded_neighbours_Å": {"Ge52": "Si73 2.37, Ge44 2.45, Ge45 2.45, Ge49 2.51", "Ge53": "Cl76 2.22, Ge45 2.46, Ge46 2.47, Ge50 2.59", "Si73": "H75 1.48, H74 1.48, Cl77 2.08, Ge52 2.37", "Cl76": "Ge53 2.22"}, "loewdin_charges_e": {"Ge52": -0.04, "Ge53": 0.28, "Si73": 0.67, "Cl76": -0.3, "mean of all atoms": 0.03}, "gap_eV": {"r²SCAN+rVV10": 0.53, "HSE06-D3(BJ)": 0.88}, "dipole_e_Å": -0.33}]}, "structures": {"about": "Positions in Å of the reacting groups and the atoms that hold them, with the vacuum along +z. The slab is periodic in its plane, so two bonded atoms may be printed a cell apart. The minima and saddles are r²SCAN+rVV10's.", "the path's start": "Ge44 7.09 1.55 14.05; Ge45 9.73 4.20 14.03; Ge46 12.74 7.22 14.04; Ge49 6.34 4.96 14.83; Ge50 8.92 8.03 15.70; Ge52 8.03 3.27 15.64; Ge53 10.63 6.31 14.89; Si73 11.20 3.47 17.85; H74 11.26 2.74 16.57; H75 9.88 3.49 18.49; Cl76 11.74 5.44 17.47; Cl77 12.56 2.67 19.14", "the saddle": "Ge44 7.06 1.48 14.01; Ge45 9.74 4.23 14.01; Ge46 12.75 7.22 14.02; Ge49 6.31 4.99 14.83; Ge50 8.93 8.05 15.71; Ge52 7.97 3.23 15.53; Ge53 10.70 6.31 15.01; Si73 9.87 4.20 17.34; H74 10.64 3.13 16.68; H75 8.93 5.27 16.96; Cl76 11.58 5.64 17.31; Cl77 9.55 3.69 19.29", "the path's end": "Ge44 7.03 1.45 13.93; Ge45 9.88 4.33 13.97; Ge46 12.70 7.19 14.09; Ge49 6.23 5.07 14.80; Ge50 8.92 8.04 15.75; Ge52 7.99 3.33 15.17; Ge53 10.72 6.25 15.24; Si73 8.22 2.65 17.43; H74 9.46 1.86 17.62; H75 8.14 3.76 18.40; Cl76 11.30 5.37 17.19; Cl77 6.63 1.37 17.83"}, "notes_on_the_results": {"doubts": ["One of the potential's lowest adsorbed complexes reacted as DFT relaxed it, by this step or another, so there may be a way with no barrier, or a deeper well before the saddle."]}, "run_times": ["search for the step's paths with the learned potential PET-MAD and D3(BJ) (77 atoms): 2,830 s on 16 vCPUs (AMD EPYC).", "first guesses at the step's saddles with the learned potential PET-MAD and D3(BJ) (77 atoms): 317 s on 16 vCPUs (AMD EPYC).", "searches for saddles and their ends with a learned potential, and not DFT, 3 runs (77 atoms): 18 to 250 s each on one shared H100.", "turning groups about their bonds, with no energies: 2 s on 4 vCPUs (Intel Xeon).", "relaxations with a learned potential, and not DFT, 2 runs (77 atoms): 19 to 47 s each on one shared H100.", "checks of the proposed structures with the learned potential PET-MAD and D3(BJ), 2 runs (77 atoms): 26 to 70 s each on 8 vCPUs (Intel Xeon).", "r²SCAN+rVV10 relaxation in our DFT code, with the learned potential PET-MAD choosing the steps, 9 runs (72 to 77 atoms): 51 to 488 s each on 16 vCPUs (AMD EPYC, Intel Xeon).", "r²SCAN+rVV10 single point in our DFT code, with a search for lower electronic states, 12 runs (72 to 77 atoms): 140 to 627 s each on 16 vCPUs (AMD EPYC, Intel Xeon, Intel Xeon 6975P-C).", "r²SCAN+rVV10 relaxation of a molecule in our DFT code, with the learned potential PET-MAD choosing the steps (5 atoms): 16 s on 8 vCPUs (AMD EPYC).", "r²SCAN+rVV10 single point of a molecule in our DFT code, with a search for lower electronic states (5 atoms): 19 s on 8 vCPUs (AMD EPYC).", "r²SCAN+rVV10 search for saddles and their ends in our DFT code, with the learned potential PET-MAD choosing the steps (77 atoms): 1,834 s on 16 vCPUs (AMD EPYC).", "search for the lowest product with the learned potential PET-MAD and D3(BJ) (77 atoms): 168 s on 16 vCPUs (AMD EPYC).", "rev-vdW-DF2 single point in our DFT code, with a search for lower electronic states, 2 runs (72 to 77 atoms): 82 to 307 s each on 16 vCPUs (AMD EPYC, Intel Xeon).", "RPBE single point in our DFT code, with a search for lower electronic states, 2 runs (72 to 77 atoms): 85 to 303 s each on 16 vCPUs (AMD EPYC, Intel Xeon).", "HSE06-D3(BJ) single point in our DFT code, with a search for lower electronic states (77 atoms): 26 s on one H100.", "rev-vdW-DF2 single point of a molecule in our DFT code, with a search for lower electronic states (5 atoms): 14 s on 8 vCPUs (AMD EPYC).", "RPBE single point of a molecule in our DFT code, with a search for lower electronic states (5 atoms): 9 s on 8 vCPUs (AMD EPYC).", "HSE06-D3(BJ) single point of a molecule in our DFT code, with a search for lower electronic states (5 atoms): 25 s on 8 vCPUs (AMD EPYC).", "HSE06-D3(BJ) single point in our DFT code, with a search for lower electronic states (72 atoms): 24 s on one H200.", "rev-vdW-DF2 single points on 3 structures in our DFT code, with a search for lower electronic states (77 atoms): 1,028 s on 16 vCPUs (Intel Xeon).", "RPBE single points on 3 structures in our DFT code, with a search for lower electronic states (77 atoms): 909 s on 16 vCPUs (Intel Xeon).", "HSE06-D3(BJ) single points on 3 structures in our DFT code, with a search for lower electronic states (77 atoms): 65 s on one H100.", "r²SCAN+rVV10 force constants by finite differences in our DFT code, 4 runs (72 to 77 atoms): 548 to 4,249 s each on 16 vCPUs (AMD EPYC, Intel Xeon).", "r²SCAN+rVV10 force constants by finite differences in our DFT code (5 atoms): 112 s on 8 vCPUs (AMD EPYC)."]}